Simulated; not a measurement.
{"formula": "BaGd2O4", "space_group": "Fd-3m", "property": "lattice thermal conductivity", "of": {"temperature_K": 300}, "method": {"name": "the phonons' Boltzmann equation with three-phonon, four-phonon and isotope scattering but none by spins, and wave-like tunnelling between branches, on forces from r²SCAN", "program": "The DFT code, phono3py 4.13 and FourPhonon 1.3, with our own scripts for the force constants", "known_error": "In our test of r²SCAN near 300 K on 44 crystals that are bonded in three dimensions, it lay typically 13% above single crystals' measured values and 50% above polycrystals', and one in ten was off by a factor of 2. None of those was a metal or a magnet, or held hydrogen."}, "notes": ["The crystal is taken as perfectly ordered, and any mixing of its elements on one kind of site, as in a solid solution, would usually lower the conductivity, and greatly if their masses differ widely.", "The conductivity is a mean over directions, for the perfect lattice as it is at 0 K, whether or not that survives to this temperature.", "The force constants were fitted to the forces in 44 randomly displaced supercells, with Born charges found by perturbation theory with PBEsol, on the crystal as relaxed in that.", "The strongest bonds set the cubic forces' share, which says little of a loosely held atom.", "The carriers' medians are weighted by the heat that each mode carries, and that of the free path needn't be the product of the other two. These medians follow whichever modes still carry the heat, so more scattering can raise them.", "Branches are counted from the lowest at each wavevector.", "The phonons' mesh has 729 wavevectors, and a listed mode's share of the heat is that of all its equivalent wavevectors together. The modes nearest Γ also stand for the longer waves that the mesh misses, so their shares, and those of the lowest frequencies, depend on the mesh.", "Tunnelling between branches is in the conductivity, and is left out of the shares of the heat and of the medians.", "The grains' walls are taken to scatter every phonon.", "The heat capacity and the diffusivity too are the vibrations' alone.", "Wavevectors q are in the reciprocal axes of the conventional cell.", "The remaining notes are on the crystal's structure and ground state.", "The gap in r²SCAN is typically 20 to 30% too narrow, by our tests.", "r²SCAN can choose the wrong magnetic order, or give one to a crystal that really has none."], "caution": "The crystal's structure or ground state is in some doubt; see the notes after the results.", "structure": {"origin_choice": 2, "cell": {"a": 10.088}, "sites": [["Ba", "8a", 0.125, 0.125, 0.125], ["Gd", "16d", 0.5, 0.5, 0.5], ["O", "32e", 0.2698, 0.2698, 0.2698]], "relaxed_in": "r²SCAN", "starting_structure": "a calculated one from the Open Quantum Materials Database"}, "values": {"conductivity_W_per_m_K": 8.4, "isotopically_pure_conductivity_W_per_m_K": 8.4, "conductivity_in_100_nm_grains_W_per_m_K": 4.3, "frequency_below_which_heat_is_carried_in_100_nm_grains_cm-1": {"50%": 55, "90%": 141}, "percent_of_heat_by_the_lowest_three_branches_in_100_nm_grains": 69, "lattice_thermal_diffusivity_mm2_per_s": 4.3, "isochoric_heat_capacity_MJ_per_m3_K": 1.95, "heat_carriers": {"median_free_path_nm": 110, "median_speed_km_per_s": 2.3, "median_lifetime_ps": 37, "percent_of_heat_capacity_that_carries_half_the_heat": 0.72}, "frequency_below_which_heat_is_carried_cm-1": {"50%": 40, "90%": 109}, "percent_of_heat_by_frequency_cm-1": {"0 to 20": 14, "20 to 40": 36, "40 to 60": 27, "60 to 80": 8, "80 to 100": 4, "100 to 120": 3, "120 to 140": 3, "140 to 160": 1, "over 160": 4}, "percent_of_heat_by_branch": {"1": 26, "2": 29, "3": 28, "4": 1, "5": 2, "6": 1, "7 to 42": 12}, "modes_that_carry_the_most_heat": [{"branch": 3, "at": "q = (1/9, 1/9, 1/9)", "equivalent_wavevectors": 8, "frequency_cm-1": 32, "speed_km_per_s": 4.9, "lifetime_ps": 97, "percent_of_heat": 9.5}, {"branch": 3, "at": "q = (2/9, 0, 0)", "equivalent_wavevectors": 6, "frequency_cm-1": 33, "speed_km_per_s": 4.5, "lifetime_ps": 98, "percent_of_heat": 5.6}, {"branch": 3, "at": "q = (1/3, 1/9, 1/9)", "equivalent_wavevectors": 24, "frequency_cm-1": 56, "speed_km_per_s": 4.3, "lifetime_ps": 33, "percent_of_heat": 5.2}, {"branch": 2, "at": "q = (1/9, 1/9, 1/9)", "equivalent_wavevectors": 8, "frequency_cm-1": 13, "speed_km_per_s": 2.0, "lifetime_ps": 250, "percent_of_heat": 3.8}, {"branch": 1, "at": "q = (1/9, 1/9, 1/9)", "equivalent_wavevectors": 8, "frequency_cm-1": 13, "speed_km_per_s": 2.0, "lifetime_ps": 250, "percent_of_heat": 3.8}, {"branch": 1, "at": "q = (1/3, 1/9, 1/9)", "equivalent_wavevectors": 24, "frequency_cm-1": 27, "speed_km_per_s": 2.6, "lifetime_ps": 60, "percent_of_heat": 3.5}, {"branch": 3, "at": "q = (2/9, 2/9, 0)", "equivalent_wavevectors": 12, "frequency_cm-1": 49, "speed_km_per_s": 4.4, "lifetime_ps": 38, "percent_of_heat": 3.4}, {"branch": 2, "at": "q = (1/3, 1/9, 1/9)", "equivalent_wavevectors": 24, "frequency_cm-1": 29, "speed_km_per_s": 2.3, "lifetime_ps": 65, "percent_of_heat": 2.9}], "heat_capacity_weighted_anharmonic_linewidth_percent_of_frequency": 2.7, "cubic_forces_at_classical_thermal_displacements_percent_of_harmonic": 16, "four_phonon_percent_of_heat_carrying_phonons_scattering": 3, "tunnelling_percent_of_conductivity": 5}, "ground_state": {"method": "r²SCAN", "program": "dft", "energy_above_hull_meV_per_atom": 28, "magnetic_order": "antiferromagnetic"}, "notes_on_the_results": {"notes": ["The forces are those of the antiferromagnetic state that was calculated, at 0 K. Its spins then have less symmetry than the crystal, so the fit averages the force constants over their domains, and misses the harmonic forces by 1.4%. Heat that the spins carry is left out, and so is their scattering of phonons. That scattering would lower the lattice's part, above all where the spins are disordered. In our test at 300 K, MnF₂, MnO and MnTe, and NiO and Fe₂O₃ with a U, came out at 0.7 to 1.4 times their measured conductivities, but Cr₂O₃ at 3.4 times.", "The conductivity would be 3% higher without four-phonon scattering, and 1% lower in the relaxation-time approximation.", "Our own correction for the longest sound waves, which phono3py's mesh samples poorly, gives 13% of the conductivity.", "Tunnelling isn't calculated again for the mean values without four-phonon scattering, with one isotope of each element and in grains, but is held at 0.42 W/(m K).", "By the fitted force constants, the lowest optical mode at Γ is 78 cm⁻¹, with 95% of its kinetic energy on Gd; and the lowest mode of the waves that double the cell, at L, is 45 cm⁻¹, moving the atoms mostly across the wavevector, with 68% of its kinetic energy on Gd, 20% on Ba and 13% on O.", "A separate calculation of its harmonic spectrum, by frozen waves, found no imaginary mode at its own wavevectors.", "The remaining notes are on the crystal's structure and ground state.", "The crystal lies 28 meV per atom above another structure of this formula, one from the Materials Project in space group Pnma."]}, "run_times": {"this_property": ["Drawing of randomly displaced supercells: 1 s on 4 vCPUs (AMD EPYC).", "r²SCAN single point, 40 runs (spin-polarised): from 10 s (42 atoms, 4 k-points) to 67 s (70 atoms, 9 k-points) on 16 vCPUs (AMD EPYC), summing to 16 min.", "r²SCAN single point, 8 runs (56 atoms, 2 k-points, spin-polarised): 37 to 51 s each on 4 vCPUs (AMD EPYC), summing to 5.9 min.", "PBEsol single point, 2 runs (14 atoms, spin-polarised): 15 s (4×4×4 k-mesh) and 22 s (144 k-points) on 4 vCPUs (AMD EPYC).", "PBEsol relaxation (14 atoms, 4×4×4 k-mesh, spin-polarised, 5 steps): 11 s on 16 vCPUs (AMD EPYC).", "PBEsol single point with band energies (14 atoms, 144 k-points, bands at 54 k-points, spin-polarised): 17 s on 16 vCPUs (AMD EPYC).", "PBEsol single point with band energies (14 atoms, 144 k-points, bands at 8 k-points, spin-polarised): 28 s on 4 vCPUs (AMD EPYC).", "PBEsol DFPT permittivity and Born charges with their ground state (14 atoms, 75 k-points, spin-polarised): 2.1 min on 16 vCPUs (AMD EPYC).", "phono3py and FourPhonon, phonon Boltzmann transport with three-phonon scattering and randomly sampled four-phonon processes, after a fit of force constants to given forces (14 atoms, 729 three-phonon q-points): 1.9 min on 16 vCPUs (AMD EPYC).", "Together these used 6.0 vCPU-hours."]}}